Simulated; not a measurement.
{"formula": "BaCo(PO4)2", "space_group": "R-3", "property": "magnetic ordering temperature, exchange couplings and magnons", "method": {"name": "r²SCAN+U (U = 2.3 eV on Co) fit to collinear orders' energies, with a classical Monte Carlo", "program": "The DFT code and UppASD 6.0.2", "known_error": "On oxides and fluorides with a U it was mostly too low, and came within a quarter of the measured ordering temperature for 7 of 9 in our first test but only 1 of 11 in a second, where it gave 0.1 to 2 times the measured one, and it was far too high for a ferromagnetic iodide."}, "notes": ["These values belong to the calculated collinear order, which may well not be the real one, and another order would have others.", "The couplings are from the energies of collinear orders, with the relaxed crystal held. 6 runs were made, in cells of up to 24 atoms. The k-meshes have 36 to 49 points.", "They are fitted to E = −Σ J e·e over pairs of unit vectors, so a positive J favours parallel spins. There are 3 couplings, out to 9.3 Å, which take in those of longer bonds. The fit has no separate term for one bond within that reach. They have as many terms as there are energies, so nothing tests the fit.", "The model leaves out anisotropy, which can hold a collinear order against a small gain.", "The Curie–Weiss temperature is much rougher than an ordering temperature, and can have the wrong sign where couplings compete.", "A coupling's neighbours are the number of such pairs that an atom of its first site has, on average.", "With the same couplings, quantum spins S would have mean-field and Curie–Weiss temperatures (S + 1)/S times as large as these classical ones.", "With a U the couplings and magnons may still be too strong. Classical spins order too low, which can hide that in the temperature.", "The remaining notes are on the crystal's structure and ground state.", "In our tests on oxides, the gap in r²SCAN with a U missed measured ones by 0.5 eV on average, and was about as often too wide as too narrow.", "r²SCAN+U can choose the wrong magnetic order, or give one to a crystal that really has none."], "caution": "Some of these results are doubtful; see the notes after them.", "values": {"neel_temperature_K": null, "mean_field_temperature_K": null, "curie_weiss_temperature_K": -23, "model_keeps_the_order": false, "magnon_bandwidth_meV": null, "mean_spins_with_what_they_induce_μB": {"Co": 1.0}, "chief_couplings": [{"pair": "Co–Co", "distance_Å": 4.72, "neighbours": 6, "spins": "67% opposed", "J_meV": -1.01}, {"pair": "Co–Co", "distance_Å": 8.03, "neighbours": 6, "spins": "33% opposed", "J_meV": 0.0}, {"pair": "Co–Co", "distance_Å": 9.31, "neighbours": 6, "spins": "opposed", "J_meV": 0.0}]}, "structure": {"cell": {"a": 4.715, "c": 22.67}, "sites": [["Ba", "3a", 0, 0, 0], ["Co", "3b", 0, 0, 0.5], ["P", "6c", 0, 0, 0.2346], ["O", "6c", 0, 0, 0.3018], ["O", "18f", 0.0042, 0.3696, 0.8817]], "relaxed_in": "r²SCAN+U (U = 2.3 eV on Co)", "starting_structure": "a calculated one from the Alexandria database"}, "ground_state": {"method": "r²SCAN+U", "program": "dft", "energy_above_hull_meV_per_atom": 91, "magnetic_order": "antiferromagnetic"}, "notes_on_the_results": {"notes": ["All of one atom's couplings add up to: Co +2.04 meV. In such a sum each counts as positive where it favours this order. In the model, parallel spins lie 4.0 meV per spin above this order, with the structure held.", "Cooled in UppASD, the model ends in a spiral or canted state, 0.49 meV per spin below this order. That gain is 32.7% of the cooled state's energy. In that state the Co–Co pairs at 4.72 Å that are parallel in this order have a mean cosine of −0.50, and the Co–Co pairs at 4.72 Å that are opposed in this order have a mean cosine of −0.50.", "In a classical Monte Carlo (UppASD) the cooled state orders at 3.6 K, against 12 K in mean field. Since that state isn't the collinear order that was calculated, neither of its temperatures is given as a value. In one direction its order has next to no stiffness, since its layers or chains are hardly coupled or since couplings cancel, and a lone layer or chain of such spins never quite orders. So the Monte Carlo's figure is only an estimate: the temperature at which the order spreads across the finite sample that was simulated, or across one of its layers. Whether and where the real crystal orders would depend on its anisotropy and on quantum fluctuations, which are left out."]}, "run_times": {"this_property": ["r²SCAN+U single point, 4 runs (24 atoms, 36 k-points, spin-polarised): 9 to 17 s each on 16 vCPUs (AMD EPYC), summing to 50 s.", "r²SCAN+U single point, 2 runs (24 atoms, 49 k-points, spin-polarised): 17 to 27 s each on 4 vCPUs (AMD EPYC).", "UppASD, classical Heisenberg Monte Carlo temperature scan with the model's ground state (2 spins and 18 couplings per cell, supercells of some thousands of spins): 76 s on 16 vCPUs (AMD EPYC).", "Together these used 37 vCPU-minutes."]}}